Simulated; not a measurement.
{"formula": "Ba2CaF8", "space_group": "Cm", "property": "band gap and magnetic moments under pressure", "method": {"name": "r²SCAN, from cells of slightly less and more volume with the shape and atoms relaxed, at 0 K", "program": "dft", "known_error": "In our tests of r²SCAN on nine mostly stiff crystals without moments, the gap's dE/d ln V was on average 1.0 eV from the measured one and its dE/dP 7 meV per GPa, though a soft crystal's error per GPa can be many times that, and those tests say nothing of a magnet's slopes."}, "notes": ["The remaining notes are on the crystal's structure and ground state.", "Where the moments lie on non-metals, the gap in r²SCAN can be far narrower than a hybrid functional's.", "r²SCAN can choose the wrong magnetic order, or give one to a crystal that really has none."], "caution": "The crystal's structure or ground state is in some doubt; see the notes after the results.", "values": {"gap_slope_with_pressure_meV_per_GPa": -41.0, "gap_slope_with_log_volume_eV": 2.22, "least_direct_gap_slope_with_log_volume_eV": 2.12, "log_moment_slope_with_log_volume": 0.0, "hydrostatic_bulk_modulus_GPa": 54.2}, "structure": {"cell": {"a": 6.975, "b": 13.117, "c": 4.32, "beta": 121.5}, "sites": [["Ba", "4b", 0, 0.1659, 0], ["Ca", "2a", 0.449, 0, 0.8717], ["F", "2a", 0.2687, 0, 0.2197], ["F", "2a", 0.7816, 0, 0.9112], ["F", "4b", 0.012, 0.3215, 0.4846], ["F", "4b", 0.1953, 0.3589, 0.2685], ["F", "4b", 0.2399, 0.1449, 0.7045]], "relaxed_in": "r²SCAN", "starting_structure": "a calculated one from the Alexandria database"}, "ground_state": {"method": "r²SCAN", "program": "dft", "energy_above_hull_meV_per_atom": 51, "band_gap_eV": 1.29, "magnetic_order": "ferromagnetic", "kind_of_order_is_decided_in_this_method": false}, "notes_on_the_results": {"notes": ["With 2% less and more volume (steps of 0.02 in ln V), and the shape and atoms relaxed, in the same magnetic order, the pressure changes by +1.17 and −1.00 GPa, which is a bulk modulus of 54.2 GPa. Each 1% of volume changes a by 0.26%, b by 0.44% and c by 0.43%, and the angles too.", "The r²SCAN gap changes by −42 meV when squeezed and by +47 meV when stretched, so dE/d ln V is 2.22 eV and dE/dP is −41.0 meV per GPa.", "The least direct gap changes by −40 meV when squeezed and by +44 meV when stretched, so its dE/d ln V is 2.12 eV and its dE/dP is −39.0 meV per GPa.", "The integral of the spin density's size, which is 0.20 μB per atom, changes by 0.00% when squeezed and by −0.01% when stretched, so d ln m/d ln V is 0.00. The net moment doesn't change.", "The remaining notes are on the crystal's structure and ground state.", "The magnetic order is undecided, since the lowest states are too close to rank with confidence."]}, "run_times": {"this_property": ["r²SCAN relaxation in a fixed cell, 7 runs (11 atoms, 240 k-points, spin-polarised): from 20 s (4 steps) to 65 s (6 steps) on 16 vCPUs, summing to 4.5 min.", "r²SCAN single point with band energies, 3 runs (11 atoms, 240 k-points, spin-polarised): from 14 s (bands at 56 k-points) to 32 s (bands at 82 k-points) on 16 vCPUs, summing to 68 s.", "Together these used 90 vCPU-minutes."]}}